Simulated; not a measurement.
{"formula": "Li3Mn2PaSe6", "space_group": "C2/m", "property": "band gap", "method": {"name": "HSE06, without phonons or spin–orbit coupling, but for the values that name the coupling", "program": "dft", "known_error": "In our tests on eight chalcogenides of divalent manganese, HSE06 missed the measured gap by 0.3 eV on average, and was about 1 eV too narrow in the one oxide."}, "notes": ["That is with the moments along c, and is only an estimate, since a magnet's band edges may be other states in the two methods.", "Coordinates of k are in the reciprocal axes of the conventional cell.", "The remaining notes are on the crystal's structure and ground state.", "Few compounds of Pa have been made, so a missing competing phase is likelier than usual.", "r²SCAN can choose the wrong magnetic order, or give one to a crystal that really has none."], "structure": {"cell": {"a": 6.737, "b": 11.667, "c": 6.833, "beta": 109.15}, "sites": [["Li", "2a", 0, 0, 0], ["Li", "4g", 0, 0.3349, 0], ["Mn", "4h", 0, 0.167, 0.5], ["Pa", "2d", 0, 0.5, 0.5], ["Se", "4i", 0.2423, 0, 0.7441], ["Se", "8j", 0.2493, 0.1694, 0.2548]], "relaxed_in": "r²SCAN", "starting_structure": "a calculated one from the Alexandria database"}, "values": {"band_gap_eV": 2.16, "gap_type": "indirect", "valence_top_at": "zone-boundary point k = (0, 1, 0)", "conduction_bottom_at": "zone-boundary point k = (0, 1, 0.5)", "least_direct_gap_eV": 2.25, "least_direct_gap_at": "zone-boundary point k = (0, 1, 0)", "band_gap_with_spin_orbit_eV": 2.03}, "ground_state": {"method": "r²SCAN", "program": "dft", "energy_above_hull_meV_per_atom": 0, "band_gap_eV": 1.16, "band_gap_with_spin_orbit_eV": 1.03, "magnetic_order": "antiferromagnetic"}, "notes_on_the_results": {"notes": ["The gap with spin–orbit coupling is HSE06's, less the 0.13 eV that the coupling takes from the gap in r²SCAN on this structure."]}, "run_times": {"this_property": ["HSE06 single point with band energies (12 atoms, 3×3×3 k-mesh, bands at 7 k-points, spin-polarised): 3.0 min on 16 vCPUs (Intel Xeon)."]}}